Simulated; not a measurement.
{"formula": "Cs2PtH6", "space_group": "Fm-3m", "property": "electronic permittivity and Born charges", "method": {"name": "HSE06 perturbation theory, with the ions held, on the structure from r²SCAN", "program": "dft", "known_error": "In our tests of HSE06 on 19 crystals without moments, the electronic permittivity was typically 2% from the measured one, and at worst 35% too low."}, "notes": ["The indices and the reflectance, at normal incidence, hold well below the gap and above the vibrations, and the polarisability is by Clausius and Mossotti's relation.", "Tensors have x along a and y in the plane of a and b, and a Born tensor is that of the atom at its site's listed position, with a row for each direction of the field.", "The structure's stability wasn't tested in HSE06.", "The values leave out spin–orbit coupling.", "The remaining notes are on the crystal's structure and ground state.", "The gap in r²SCAN is typically 20 to 30% too narrow, by our tests.", "With spin–orbit coupling a gap in r²SCAN is usually too narrow, so it needn't be nearer the real one than the gap without."], "structure": {"cell": {"a": 8.978}, "sites": [["Cs", "8c", 0.25, 0.25, 0.25], ["Pt", "4a", 0, 0, 0], ["H", "24e", 0.1828, 0, 0]], "relaxed_in": "r²SCAN", "starting_structure": "a calculated one from the Materials Project"}, "values": {"electronic_permittivity": 2.61, "refractive_index": 1.62, "principal_refractive_indices": [1.616, 1.616, 1.616], "birefringence": 0.0, "reflectance_below_the_gap": 0.056, "electronic_polarisability_Å3_per_formula_unit": 15.1, "electronic_permittivity_tensor": [[2.61, 0, 0], [0, 2.61, 0], [0, 0, 2.61]], "born_charges_e": [{"site": "Cs", "mean": 1.19}, {"site": "Pt", "mean": -0.46}, {"site": "H", "mean": -0.32, "tensor": [[-1.04, 0, 0], [0, 0.04, 0], [0, 0, 0.04]]}]}, "ground_state": {"method": "r²SCAN", "program": "dft", "energy_above_hull_meV_per_atom": 0, "magnetic_order": "none"}, "run_times": {"this_property": ["HSE06 single point (9 atoms, 16 k-points): 5 s on 16 vCPUs (AMD EPYC).", "HSE06 DFPT permittivity and Born charges with their ground state (9 atoms, 16 k-points, further k-points of its own for the field's response): 15 s on 16 vCPUs (AMD EPYC).", "Together these used 5.3 vCPU-minutes."]}}